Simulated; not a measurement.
{"formula": "CuSn(PO4)2", "space_group": "P2_1/m", "property": "Bader charges", "method": {"name": "r²SCAN+U (U = 3 eV on Cu), with Bader's analysis of the density", "program": "our DFT code", "known_error": "In our tests on over 100 crystals, our DFT code's and VASP's mean charges of an element differed by 0.01 e in the median, and by about 0.3 e at most, in perchlorates, where our DFT code's match a calculation with all the electrons."}, "notes": ["A Bader charge is not an oxidation state: in a salt it's usually smaller, and in an alloy it also counts how the atoms share the space.", "Our own script averages the atoms' charges, and gives any maximum of the density on a bond between two like atoms of a non-metal or metalloid to those atoms.", "The values leave out spin–orbit coupling.", "The remaining notes are on the crystal's structure and ground state.", "In our tests on ten oxides and oxychlorides of divalent Cu, the gap in r²SCAN with a U missed measured ones by 0.4 eV on average, and was from 1.0 too narrow to 0.4 too wide.", "r²SCAN+U can choose the wrong magnetic order, or give one to a crystal that really has none."], "structure": {"cell": {"a": 4.897, "b": 5.967, "c": 9.821, "beta": 92.48}, "sites": [["Cu", "2e", 0.1136, 0.25, 0.2112], ["Sn", "2e", 0.4346, 0.25, 0.7186], ["P", "2e", 0.616, 0.25, 0.4061], ["P", "2e", 0.8877, 0.25, 0.909], ["O", "2e", 0.1899, 0.25, 0.8771], ["O", "2e", 0.3091, 0.25, 0.3809], ["O", "2e", 0.6829, 0.25, 0.5607], ["O", "2e", 0.8579, 0.25, 0.0605], ["O", "4f", 0.2732, 0.5535, 0.1647], ["O", "4f", 0.2456, 0.543, 0.6588]], "relaxed_in": "r²SCAN+U (U = 3 eV on Cu)", "starting_structure": "a calculated one from the Materials Project"}, "values": {"mean_charges_e": {"Cu": 1.36, "Sn": 2.7, "P": 3.88, "O": -1.48}, "mean_basin_volumes_Å3": {"Cu": 9.9, "Sn": 10.1, "P": 2.8, "O": 14.7}}, "ground_state": {"method": "r²SCAN+U", "program": "our DFT code", "energy_above_hull_meV_per_atom": 28, "magnetic_order": "antiferromagnetic"}, "run_times": {"this_property": ["Our DFT code, r²SCAN+U single point with Bader charges (48 atoms, 64 k-points, spin-polarised): 2.4 min on 16 vCPUs (AMD EPYC)."]}}